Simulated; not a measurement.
{"formula": "Sr2Au4Zn2Ga", "space_group": "I4/mmm", "property": "optical response and colour of a metal", "method": {"name": "r²SCAN", "program": "dft", "known_error": "In our tests on 21 metals, its reflectance near 633 nm missed the measured one by 4 percentage points in the median, but by 19 to 28 in copper, TiN and AuAl₂, and in an earlier test by 38 in VN."}, "notes": ["The spectrum is that of independent particles, without local fields or spin–orbit coupling. The free electrons' damping isn't calculated, but taken as 0.1 eV. The transitions between bands are smeared by 0.1 eV, and their lifetimes, which would smooth peaks and dips, are left out.", "A reflectance is a flat surface's at normal incidence, and the colour is that of its mirror reflection in daylight. They and ε are means over polarisations. The film is free-standing and has that mean ε, and the sunlight is AM1.5G. The sphere is far smaller than the wavelength, and a value for a range is a mean over photon energy. The dip is the lowest clear local minimum from 390 to 750 nm, and its place is only rough.", "r²SCAN puts the filled d bands of Au too high, so any transitions from them begin too low, in a true metal by some tenths of an eV.", "The lowest plasmon is taken as the first energy at which ε₁ rises through zero with an ε₂ under 2, or under 5 if that zero is sharp. The strongest peak of energy loss can lie far higher."], "values": {"unscreened_plasma_energy_of_free_electrons_eV": 6.12, "polarisation_of_plasmon_and_onset": "along c", "lowest_plasmon_eV": 4.11, "interband_onset_eV": null, "width_of_clear_window_above_plasmon_eV": 0.0, "reflectance_percent": {"450 nm": 58, "550 nm": 53, "633 nm": 65, "650 nm": 68}, "permittivity_at_633_nm": {"ε1": -8.4, "ε2": 9.0}, "dip_in_reflectance": {"wavelength_nm": 500, "reflectance_percent": 48}, "interband_ε2": {"0.5 eV": 59, "0.75 eV": 41, "1 eV": 23, "1.25 eV": 14, "1.5 eV": 12, "2 eV": 8.6, "3 eV": 9.0, "5 eV": 4.1}, "plasmonic_quality_−ε1/ε2_at_633_nm": 0.94, "colour_CIELAB": {"L*": 79, "a*": 10, "b*": -1, "C*": 10}, "sunlight_absorbed_by_an_opaque_piece_percent": 28, "daylight_through_a_10_nm_film_percent": 40, "width_of_hyperbolic_range_eV": 0.0, "absorption_of_a_small_sphere_in_water_um2_per_um3": {"400 to 700 nm": 24, "700 to 1350 nm": 4.0}, "mean_interband_ε2_from_800_to_2500_nm": 27}, "structure": {"cell": {"a": 6.873, "c": 8.409}, "sites": [["Sr", "4d", 0, 0.5, 0.25], ["Au", "8h", 0.2672, 0.2672, 0], ["Zn", "4e", 0, 0, 0.3297], ["Ga", "2a", 0, 0, 0]], "relaxed_in": "r²SCAN", "starting_structure": "a calculated one from the Alexandria database"}, "ground_state": {"method": "r²SCAN", "program": "dft", "energy_above_hull_meV_per_atom": 112, "magnetic_order": "none"}, "notes_on_the_results": {"notes": ["The free electrons' plasma energy is 6.12 eV (6.1 across c and 6.2 along c). The plasmon is given for light polarised along c, since no other principal axis has a lower one. That polarisation's ε₁ first rises through zero at 2.28 eV, but with an ε₂ of 6.8 that is too damped to count as a plasmon. The lowest zero that is sharp, or has little loss, is the plasmon at 4.11 eV. By axis, the lowest plasmons are: none under 8 eV across c and 4.11 eV (a zero at 2.28 eV is too damped) along c.", "Up to 8 eV, the mean ε₂ of the transitions between bands has local peaks of 13 at 2.7 eV and 4.2 at 5.1 eV. For light polarised along c, the ε₂ of the transitions between bands is already over 1 at 0.3 eV, the lowest energy that is looked at, so no onset is given. It is over 1 at the plasmon, so no clear window, in which it would stay under 1, opens there.", "At 633 nm, depending on the polarisation, it reflects 67% across c and 61% along c, a contrast of 6 points.", "Between 0.5 and 5 eV, a small sphere of it in water absorbs with its most prominent peak at 4.00 eV, where its cross-section for each volume is 114 μm² per μm³ and ε is −3.3 + 3.3i for the polarisation that absorbs most. The sphere's plasmon needs ε₁ near −3.5 and a small ε₂.", "From 4.12 eV to 5.17 eV, ε₁ is negative for one polarisation and positive for another, and that is the widest of several such stretches. But to count as hyperbolic it has to be larger in size than ε₂ in both, and no such range is 0.05 eV wide. Within that stretch it comes nearest at 4.24 eV, where ε is −1.8 + 3.1i across c and 0.74 + 3.5i along c."]}, "run_times": {"this_property": ["r²SCAN single point with independent-particle optics (9 atoms, 7×7×7 k-mesh, 136 bands, k·p interpolation between the k-points): 1.9 min on 4 vCPUs (Intel Xeon)."]}}